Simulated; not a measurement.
{"formula": "TlAg2SrF8", "space_group": "P2/m", "property": "magnetic ordering temperature, exchange couplings and magnons", "method": {"name": "r²SCAN linear response, with a classical Monte Carlo", "program": "The DFT code and UppASD 6.0.2"}, "notes": ["These values belong to the calculated collinear order, which may well not be the real one, and another order would have others.", "The spins are turned slightly, with all the electrons free to relax, and the energy is mapped on E = −Σ J e·e over pairs of unit vectors, so a positive J favours parallel spins.", "The Curie–Weiss temperature is much rougher than an ordering temperature, and can have the wrong sign where couplings compete.", "A coupling's neighbours are the number of such pairs that an atom of its first site has, on average.", "The values leave out spin–orbit coupling.", "The remaining notes are on the crystal's structure and ground state.", "Without a U, r²SCAN can turn an insulating oxide or halide with moments into a metal.", "r²SCAN can give a metal moments that are too large, or that the real one lacks, and can choose the wrong order."], "caution": "Some of these results are doubtful; see the notes after them.", "values": {"curie_temperature_K": 29, "mean_field_temperature_K": 96, "curie_weiss_temperature_K": 96, "model_keeps_the_order": true, "magnon_bandwidth_meV": 196, "spin_wave_stiffness_meV_Å2": 110, "exchange_stiffness_pJ_per_m": 0.25, "mean_spins_with_what_they_induce_μB": {"Ag": 0.5}, "chief_couplings": [{"pair": "Ag–Ag", "distance_Å": 3.8, "neighbours": 1, "J_meV": 4.2}, {"pair": "Ag–Ag", "distance_Å": 3.91, "neighbours": 1, "J_meV": 18.5}, {"pair": "Ag–Ag", "distance_Å": 4.07, "neighbours": 2, "J_meV": 0.8}, {"pair": "Ag–Ag", "distance_Å": 5.57, "neighbours": 2, "J_meV": 0.19}, {"pair": "Ag–Ag", "distance_Å": 7.65, "neighbours": 2, "J_meV": 0.18}]}, "structure": {"cell": {"a": 5.538, "b": 4.071, "c": 7.71, "beta": 93.92}, "sites": [["Tl", "1a", 0, 0, 0], ["Ag", "2n", 0.4975, 0.5, 0.2466], ["Sr", "1c", 0, 0, 0.5], ["F", "2m", 0.2388, 0, 0.241], ["F", "2m", 0.2421, 0, 0.7872], ["F", "2n", 0.2329, 0.5, 0.0161], ["F", "2n", 0.2586, 0.5, 0.518]], "relaxed_in": "r²SCAN", "starting_structure": "a calculated one from the Alexandria database"}, "ground_state": {"method": "r²SCAN", "program": "dft", "energy_above_hull_meV_per_atom": 37, "magnetic_order": "ferromagnetic", "kind_of_order_is_decided_in_this_method": false}, "notes_on_the_results": {"notes": ["An oxide or a halide without a gap is often a false metal, whose couplings can be far from the real crystal's.", "In this calculation it is a metal. Divalent silver is like divalent copper, for which KCuF₃ came out over four times too warm, and it has hardly been tested here.", "All of one atom's couplings add up to: Ag +24.8 meV. The model fades them out between 12 and 24 Å, and each sum is of the faded ones, though the chief couplings are given whole.", "In the model this order is stable against every small turn, so no spiral, canting or other order lies lower.", "Moments this small change their size as they turn, which the model leaves out, so the temperatures may be wrong by a factor of two or more.", "The magnons are from linear spin-wave theory without anisotropy. Their stiffness is the geometric mean of three principal values that run from 46 to 390 meV Å². The higher magnons would be broadened by the electrons' spin flips. The model holds these small moments at a fixed size, so its magnons may be far off.", "The response is on a k-mesh of 490 points, with a smearing of 0.1 eV.", "A metal's distant couplings converge slowly. In our test on 142 metals of up to 16 atoms, by the force theorem, a k-mesh 1.5 times as fine, with the couplings faded out by 36 Å, changed the mean-field temperature by a median 1%. It changed those stiffnesses and magnon speeds that we would give as values by a median 3%, and one in ten by over 14%, and it reversed the order's stability against small turns in 9 of the metals.", "The remaining notes are on the crystal's structure and ground state.", "The magnetic order is undecided, since the lowest states are too close to rank with confidence.", "The ground state's Fermi level lies about 0.3 eV above a gap of about 0.4 eV, with 1 electron between them for every 12 atoms, and about 0.2 eV below a gap of about 1.0 eV, with 1 hole between them for every 12 atoms."]}, "run_times": {"this_property": ["r²SCAN single point (12 atoms, 90 k-points, spin-polarised, light settings): 19 s on 4 vCPUs (Intel Xeon).", "r²SCAN single point with exchange couplings (12 atoms, 490 k-points, spin-polarised): 13 min on 8 vCPUs (Intel Xeon).", "UppASD, classical Heisenberg Monte Carlo temperature scan with the model's ground state and spin waves (2 spins and 672 couplings per cell, supercells of some thousands of spins): 2.0 min on 2 vCPUs (AMD EPYC).", "Together these used 1.9 vCPU-hours."]}}